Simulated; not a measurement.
{"formula": "Nb4AuC2Sb", "space_group": "P-6m2", "property": "plasma frequency and Fermi velocity", "method": {"name": "r²SCAN", "program": "The DFT code and BoltzTraP2 26.3.1", "known_error": "In our tests on 28 metals, its plasma frequencies missed the measured ones by 13% in the median and were mostly too high, most of all in the magnets Fe and FeSn, at 1.7 and 2.6 times the measured."}, "notes": ["BoltzTraP2 interpolated the bands from 924 irreducible k-points. The sums over the Fermi surface are at 300 K, without spin–orbit coupling. The plasma frequency is Drude's, unscreened. All electrons are taken to have one mean free path λ, which isn't calculated. Correlations that make electrons heavier are left out."], "structure": {"cell": {"a": 3.281, "c": 13.266}, "sites": [["Nb", "2g", 0, 0, 0.3353], ["Nb", "2h", "1/3", "2/3", 0.1648], ["Au", "1a", 0, 0, 0], ["C", "2i", "2/3", "1/3", 0.2481], ["Sb", "1d", "1/3", "2/3", 0.5]], "relaxed_in": "r²SCAN", "starting_structure": "a calculated one from the Open Quantum Materials Database"}, "values": {"plasma_frequency_eV": 2.95, "rms_fermi_velocity_1e5_m_per_s": 3.73, "resistivity_times_mean_free_path_1e-16_ohm_m2": 24.5, "lowest_plasma_frequency_eV": 2.09, "highest_plasma_frequency_eV": 3.3, "resistivity_times_mean_free_path_along_best_axis_1e-16_ohm_m2": 20.0, "resistivity_times_mean_free_path_along_worst_axis_1e-16_ohm_m2": 44.9}, "ground_state": {"method": "r²SCAN", "program": "dft", "energy_above_hull_meV_per_atom": 52, "magnetic_order": "none"}, "notes_on_the_results": {"notes": ["The plasma frequency is 3.30 eV in the ab plane and 2.09 along c, with a root mean square of 2.95. On their own k-mesh, these sums have 0.37 states per eV and atom at the Fermi level.", "The resistivity times λ is 20.0 × 10⁻¹⁶ Ω m² in the ab plane and 44.9 along c, with a harmonic mean of 24.5."]}, "run_times": {"this_property": ["r²SCAN single point with band energies, 2 runs (8 atoms, 432 k-points): 16 s (bands at 72 k-points) and 21 s (bands at 132 k-points) on 4 vCPUs (AMD EPYC).", "r²SCAN single point with band energies, 5 runs (8 atoms, 432 k-points): from 11 s to 18 s (both of those: bands at 320 k-points) on 16 vCPUs, summing to 72 s.", "BoltzTraP2, band interpolation and Boltzmann transport, 4 runs (8 atoms, 5 bands): from 3 s (132 irreducible k-points) to 10 s (924 irreducible k-points) on 4 vCPUs (AMD EPYC), summing to 23 s.", "Together these used 23 vCPU-minutes."]}}